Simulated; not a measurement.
{"formula": "BaMgRuIn2", "space_group": "P4/mmm", "property": "plasma frequency and Fermi velocity", "method": {"name": "r²SCAN", "program": "The DFT code and BoltzTraP2 26.3.1", "known_error": "In our tests on 28 metals, its plasma frequencies missed the measured ones by 13% in the median and were mostly too high, most of all in the magnets Fe and FeSn, at 1.7 and 2.6 times the measured."}, "notes": ["BoltzTraP2 interpolated the bands from 935 irreducible k-points. The sums over the Fermi surface are at 300 K, without spin–orbit coupling. The plasma frequency is Drude's, unscreened. All electrons are taken to have one mean free path λ, which isn't calculated. Correlations that make electrons heavier are left out."], "structure": {"cell": {"a": 5.19, "c": 5.112}, "sites": [["Ba", "1a", 0, 0, 0], ["Mg", "1c", 0.5, 0.5, 0], ["Ru", "1d", 0.5, 0.5, 0.5], ["In", "2e", 0, 0.5, 0.5]], "relaxed_in": "r²SCAN", "starting_structure": "a calculated one from the Alexandria database"}, "values": {"plasma_frequency_eV": 2.99, "rms_fermi_velocity_1e5_m_per_s": 4.81, "resistivity_times_mean_free_path_1e-16_ohm_m2": 29.9}, "ground_state": {"method": "r²SCAN", "program": "dft", "energy_above_hull_meV_per_atom": 103, "magnetic_order": "none"}, "notes_on_the_results": {"notes": ["On their own k-mesh, these sums have 0.41 states per eV and atom at the Fermi level.", "The resistivity times λ is 29.7 × 10⁻¹⁶ Ω m² in the ab plane and 30.3 along c, with a harmonic mean of 29.9."]}, "run_times": {"this_property": ["r²SCAN single point with band energies, 2 runs (5 atoms, 320 k-points): 13 s (bands at 150 k-points) and 14 s (bands at 70 k-points) on 4 vCPUs (Intel Xeon).", "r²SCAN single point with band energies, 5 runs (5 atoms, 320 k-points): from 4 s (bands at 360 k-points) to 11 s (bands at 320 k-points) on 16 vCPUs, summing to 32 s.", "BoltzTraP2, band interpolation and Boltzmann transport, 4 runs (5 atoms, 2 bands): from 3 s (70 irreducible k-points) to 7 s (935 irreducible k-points) on 4 vCPUs (AMD EPYC), summing to 18 s.", "Together these used 12 vCPU-minutes."]}}